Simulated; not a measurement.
{"formula": "Cs2LiNd(BO3)2", "space_group": "Pbcm", "property": "electronic permittivity and Born charges", "method": {"name": "HSE06 perturbation theory, with the ions held, on the structure from r²SCAN", "program": "our DFT code", "known_error": "In our tests of HSE06 on 19 crystals without moments, the electronic permittivity was typically 2% from the measured one, and at worst 35% too low, but no tested crystal had 4f in the core."}, "notes": ["The indices and the reflectance, at normal incidence, hold well below the gap and above the vibrations, and the polarisability is by Clausius and Mossotti's relation. A single permittivity is a mean over directions, and the single index and the reflectance follow from the mean electronic permittivity. The principal indices are listed lowest first, and the birefringence is their spread.", "Tensors have x along a and y in the plane of a and b, and a Born tensor is that of the atom at its site's listed position, with a row for each direction of the field. An element's sites are numbered in the structure's order.", "The structure's stability wasn't tested in HSE06.", "The remaining notes are on the crystal's structure and ground state.", "Nd is calculated as trivalent, with its 4f electrons held in the core, so their moment and levels are left out. Its PAW file is pslibrary's, regenerated with an added f projector that was set by agreement with VASP.", "The gap in r²SCAN is usually too narrow, but the 4f levels that are left out, above all Pr's and Tb's, can really lie inside a wide gap, and make the real one narrower still."], "values": {"electronic_permittivity": 2.88, "refractive_index": 1.7, "principal_refractive_indices": [1.694, 1.695, 1.702], "birefringence": 0.008, "reflectance_below_the_gap": 0.067, "electronic_polarisability_Å3_per_formula_unit": 17.1, "electronic_permittivity_tensor": [[2.87, 0, 0], [0, 2.9, 0], [0, 0, 2.87]], "born_charges_e": [{"site": "Cs", "mean": 1.39, "tensor": [[1.39, -0.09, 0.14], [-0.06, 1.43, 0.01], [0.13, -0.01, 1.36]]}, {"site": "Li", "mean": 1.11, "tensor": [[1.32, 0.21, 0], [0.19, 0.91, 0], [0, 0, 1.09]]}, {"site": "Nd", "mean": 3.65, "tensor": [[3.46, 0.14, 0], [0.31, 3.63, 0], [0, 0, 3.87]]}, {"site": "B1", "mean": 1.73, "tensor": [[2.07, 0, 0], [0, 0.69, 0.64], [0, 0.69, 2.44]]}, {"site": "B2", "mean": 1.79, "tensor": [[2.21, -0.14, 0], [-0.09, 2.72, 0], [0, 0, 0.43]]}, {"site": "O1", "mean": -1.83, "tensor": [[-2.05, 0, 0], [0, -1.14, 0.03], [0, 0.1, -2.31]]}, {"site": "O2", "mean": -1.82, "tensor": [[-1.96, 0.2, 0], [0.18, -2.26, 0], [0, 0, -1.25]]}, {"site": "O3", "mean": -1.88, "tensor": [[-1.84, 0.09, 0], [0.12, -2.6, 0], [0, 0, -1.21]]}, {"site": "O4", "mean": -1.86, "tensor": [[-2.2, 0.05, 0], [0.12, -2.21, 0], [0, 0, -1.19]]}, {"site": "O5", "mean": -1.83, "tensor": [[-1.89, -0.27, 0.09], [-0.24, -1.3, 0.15], [0.09, 0.19, -2.3]]}]}, "structure": {"cell": {"a": 7.223, "b": 9.976, "c": 10.338}, "sites": [["Cs", "8e", 0.2243, 0.0771, 0.0531], ["Li", "4d", 0.0519, 0.3381, 0.25], ["Nd", "4d", 0.3585, 0.7254, 0.25], ["B", "4c", 0.8084, 0.25, 0], ["B", "4d", 0.343, 0.4316, 0.25], ["O", "4c", 0.6158, 0.25, 0], ["O", "4d", 0.1892, 0.5134, 0.25], ["O", "4d", 0.3201, 0.294, 0.25], ["O", "4d", 0.4834, 0.9883, 0.25], ["O", "8e", 0.1018, 0.7118, 0.6112]], "relaxed_in": "r²SCAN", "starting_structure": "a measured one from the Crystallography Open Database"}, "ground_state": {"method": "r²SCAN", "program": "our DFT code", "energy_above_hull_meV_per_atom": 0, "magnetic_order_without_4f_moments": "none"}, "run_times": {"this_property": ["Our DFT code, HSE06 single point (48 atoms, 4 k-points): 2.2 min on 16 vCPUs (Intel Xeon).", "Our DFT code, HSE06 DFPT permittivity and Born charges with their ground state (48 atoms, 4 k-points): 9.0 min on 32 vCPUs (Intel Xeon).", "Together these used 5.4 vCPU-hours."]}}